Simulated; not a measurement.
{"formula": "GaN", "crystal": "GaN", "space_group": "P6_3mc", "property": "how much a point defect lowers the lattice thermal conductivity", "of": {"defect": "Au on Ga's site", "site": "2b (0.3333, 0.6667, 0)", "charge": -2, "unpaired_electrons": 0, "guest's_distance_from_that_site_in_r²SCAN_Å": 0.4, "masses_amu": {"Au": 197.0, "Ga": 69.7}, "1e20_per_cm3_as_percent_of_the_atoms": 0.11}, "series": ["Defects on Ga's site in GaN, at a charge of −2, as scatterers of heat", "Au on Ga's site in GaN, at each charge, as a scatterer of heat", "Au on Ga's site in different crystals, at a charge of −2, as a scatterer of heat"], "method": {"programs": "VASP 6.6.1 for the forces, phono3py 4.13 for three-phonon scattering and the Boltzmann equation, FourPhonon 1.3 for four-phonon scattering, and our own scripts for the sum over the three lowest branches, isotope scattering (by Tamura's formula), relaxations, force constants and T-matrix", "steps": ["The defect's spin and starting structure were taken from a separate search of ours in VASP, among several structures. By that search's energies in r²SCAN, set against HSE06's band edges, this is its stable charge for Fermi levels from 2.35 to 3.21 eV above the valence-band top, in a gap of 3.21 eV.", "It was relaxed in r²SCAN in supercells of 72 and 192 sites, and from r²SCAN's structure in HSE06 and in PBEsol in 72, each at that method's own lattice constants, in a uniform background charge. Since one k-point can distort a defect in the small supercell, r²SCAN relaxed it there with 3 symmetric ones, and the force that one alone then leaves was taken out of the other two methods' relaxations. Its distances and stretching constants are given for the large supercell in r²SCAN, and for the small one in the other two.", "In each of those, force constants were calculated for the guest and its first neighbours, and for any far-moved or spin-bearing atoms and their neighbours, by moves of ±0.02 Å, with symmetry used for equivalent atoms. In r²SCAN's small supercell that was done for the nearest 18 atoms, out to about the second neighbours, and every method takes the outer ones' part from there. HSE06 and PBEsol take the change from the small supercell to the large one from r²SCAN. Further out, to about 9 Å, the change in the force constants comes from the defect's strain and the pure crystal's third-order constants.", "Each phonon's rate of scattering is the T-matrix's, which holds to all orders for one defect in an endless crystal (after Mingo and others, 2010). It's averaged over the defect's orientations, multiplied by the concentration, and added to the phonon's other rates. A rate that is given for a frequency is a weighted mean over the phonons within about 12% of it, each scaled to it as the fourth power (or within about 20% and as the square, for the pure crystal's). So near a sharp resonance it can be far from the rate at that very frequency. Mass and bonds interfere, so their separate parts don't add up to the whole. A resonance here is a frequency at which one scattering channel's phase shift rises through an odd multiple of π/2, where that channel scatters as strongly as it can. It may be sharp or very broad, and is counted only if the shift goes on by at least 0.1π before it falls back. The shifts are found with the crystal's spectrum smoothed over about 0.2% of its highest frequency, so a resonance that needs a sharper feature of that spectrum, such as a flat band's edge, isn't counted. In 200 tests on coarser grids of frequencies and wavevectors, 96% gave the same result within 3%. In the others the lowest resonance moved by up to 60%, or was found on only one grid.", "The pure crystal was relaxed in each method, at 0 K and with no thermal expansion. HSE06's was relaxed in r²SCAN with the hybrid's change in the forces and stress added, as found in a supercell of 72 atoms.", "Its harmonic force constants come from moving each atom by ±0.02 Å, in r²SCAN in a supercell of 192 atoms. HSE06's and PBEsol's are those, plus the method's own difference from r²SCAN in 72 atoms. Each supercell has one k-point, away from Γ, and a cutoff of 420 eV. The dipoles' long-range part has VASP's Born charges in PBEsol, and the electronic permittivity in r²SCAN from our DFT code. It's multiplied by 1.05 in HSE06 and 0.91 in PBEsol, as fitted to their distant force constants.", "Its third- and fourth-order constants were fitted to the forces in small, randomly shaken supercells, in r²SCAN and in PBEsol. HSE06 has no fit of its own. It takes r²SCAN's, with the third order multiplied by 0.99, the ratio of the two methods' cubic forces in one shaken supercell.", "The conductivity is the lattice's alone, with three-phonon, four-phonon and natural isotope scattering, and is a mean over directions unless one is named. Relaxation times were summed over a mesh of 10,935 wavevectors, except in the three lowest branches, which our own script summed over 6,000 distinct ones that crowd towards Γ. There the three- and four-phonon rates are interpolated, with the three-phonon ones near Γ calculated on meshes two and four times as fine. For longer waves than were calculated, both are taken to fall as the square of the frequency. What the full solution of the Boltzmann equation adds to the relaxation times' result was taken from a mesh of 2,025 wavevectors, and the tunnelling between branches was added."], "known_error": "This method missed our pass mark against measurements at 300 K. For 11 impurities that give few free carriers, r²SCAN's added thermal resistivity is typically off by a factor of 1.6, either way, where the mark was 1.5. The worst three are off by 2.5 to 3, and the conductivity itself typically by 22%. Of 21 pairs of their samples that differ clearly, 15 are in the right order. A twelfth impurity gave no result. It's much worse for dopants that give free carriers. For five in Si, 3C-SiC and GaN, the measured added resistivity is typically four times r²SCAN's, and can be far more, probably because the carriers' own scattering is left out. So these values aren't those of a crystal with that many free carriers. The change in the force constants is cut off beyond the nearest atoms, in every method alike. Against r²SCAN's own forces for a frozen sound wave, on ten dopants, that put the bonds' part of the scattering off by about 10% in the middle of the acoustic band, and by a typical factor of 1.5 (2.7 at worst) at the lowest frequencies tested, either way. Against published calculations of 12 defects, r²SCAN's added resistivity is within 40% for nine. For three shallow dopants it's about two to four times smaller than theirs, which we haven't explained."}, "results": {"r²SCAN": {"mean_conductivity_at_300_K_without_free_carriers_W_per_m_K": {"pure": 236, "1e17 per cm³": 234, "1e18 per cm³": 220, "1e19 per cm³": 168, "1e20 per cm³": 71.2, "1e21 per cm³": 21.1}, "defects_per_cm3_that_lower_it_by": {"a tenth": 1.7e+18, "half": 3.3e+19}, "with_1e20_defects_per_cm3": {"fall_at_300_K_percent": 70, "added_thermal_resistivity_at_300_K_m_K_per_kW": 9.8, "conductivity_at_300_K_with_part_of_the_scattering_W_per_m_K": {"the change of mass alone": 106, "the change of the bonds alone": 90.0}, "other_conductivities_W_per_m_K": {"across c, at 300 K": {"pure": 234, "with_defects": 70.2}, "along c, at 300 K": {"pure": 241, "with_defects": 73.1}, "at 200 K": {"pure": 388, "with_defects": 89.7}, "at 400 K": {"pure": 169, "with_defects": 60.4}, "at 600 K": {"pure": 106, "with_defects": 47.3}, "with boundaries that limit free paths to 20 nm, at 300 K": {"pure": 21.3, "with_defects": 14.9}, "with boundaries that limit free paths to 100 nm, at 300 K": {"pure": 61.5, "with_defects": 30.2}, "with boundaries that limit free paths to 1000 nm, at 300 K": {"pure": 147, "with_defects": 47.2}}, "below_which_half_of_the_heat_is_carried_by_relaxation_times_at_300_K": {"frequency_THz": {"pure": 3.5}, "free_path_nm": {"pure": 350}}, "mean_scattering_rates_of_phonons_at_300_K_per_ns": {"1 THz": {"by_the_defects": 0.91, "by_their_mass_alone": 0.17, "by_their_bonds_alone": 0.17, "in_the_pure_crystal": 1.3}, "1.5 THz": {"by_the_defects": 100, "by_their_mass_alone": 1.1, "by_their_bonds_alone": 1.1, "in_the_pure_crystal": 2.2}, "2 THz": {"by_the_defects": 160, "by_their_mass_alone": 5.2, "by_their_bonds_alone": 30, "in_the_pure_crystal": 3.9}, "3 THz": {"by_the_defects": 27, "by_their_mass_alone": 110, "by_their_bonds_alone": 98, "in_the_pure_crystal": 12}, "4 THz": {"by_the_defects": 92, "by_their_mass_alone": 75, "by_their_bonds_alone": 93, "in_the_pure_crystal": 30}, "6 THz": {"by_the_defects": 87, "by_their_mass_alone": 33, "by_their_bonds_alone": 85, "in_the_pure_crystal": 27}}}, "lowest_resonance": {"frequency_THz": 1.4}, "the_guest's_neighbours": [{"to": "2 N", "distance_Å": 2.15, "stretching_constant_eV_per_Å2": 6.6}, {"to": "2 N", "distance_Å": 2.41, "stretching_constant_eV_per_Å2": 2.1}], "Ga's_neighbours_in_the_pure_crystal": [{"to": "4 N", "distance_Å": 1.95, "stretching_constant_eV_per_Å2": 8.2}], "principal_stiffnesses_against_moving_that_atom_alone_eV_per_Å2": {"Au": [3.5, 4.1, 12.7], "Ga in the pure crystal": [18.7, 19.2, 19.2]}}, "HSE06": {"no_result": "Set in the endless crystal, the defect's force constants in HSE06 leave one distortion unstable, though the supercell showed no clear instability. So it lies too near an instability for harmonic scattering rates."}, "PBEsol": {"mean_conductivity_at_300_K_without_free_carriers_W_per_m_K": {"pure": 221, "1e17 per cm³": 219, "1e18 per cm³": 207, "1e19 per cm³": 161, "1e20 per cm³": 68.4, "1e21 per cm³": 20.0}, "defects_per_cm3_that_lower_it_by": {"a tenth": 2e+18, "half": 3.5e+19}, "with_1e20_defects_per_cm3": {"fall_at_300_K_percent": 69, "added_thermal_resistivity_at_300_K_m_K_per_kW": 10, "conductivity_at_300_K_with_part_of_the_scattering_W_per_m_K": {"the change of mass alone": 102, "the change of the bonds alone": 83.6}, "other_conductivities_W_per_m_K": {"across c, at 300 K": {"pure": 220, "with_defects": 67.6}, "along c, at 300 K": {"pure": 223, "with_defects": 69.9}, "at 200 K": {"pure": 367, "with_defects": 85.8}, "at 400 K": {"pure": 157, "with_defects": 58.1}, "at 600 K": {"pure": 97.0, "with_defects": 45.2}, "with boundaries that limit free paths to 20 nm, at 300 K": {"pure": 20.6, "with_defects": 14.6}, "with boundaries that limit free paths to 100 nm, at 300 K": {"pure": 58.6, "with_defects": 29.8}, "with boundaries that limit free paths to 1000 nm, at 300 K": {"pure": 138, "with_defects": 46.8}}, "below_which_half_of_the_heat_is_carried_by_relaxation_times_at_300_K": {"frequency_THz": {"pure": 3.4}, "free_path_nm": {"pure": 350}}, "mean_scattering_rates_of_phonons_at_300_K_per_ns": {"1 THz": {"by_their_mass_alone": 0.19, "by_their_bonds_alone": 0.23, "in_the_pure_crystal": 1.3}, "1.5 THz": {"by_the_defects": 140, "by_their_mass_alone": 1.2, "by_their_bonds_alone": 3.6, "in_the_pure_crystal": 2.4}, "2 THz": {"by_the_defects": 130, "by_their_mass_alone": 5.9, "in_the_pure_crystal": 4.1}, "3 THz": {"by_the_defects": 27, "by_their_mass_alone": 130, "by_their_bonds_alone": 76, "in_the_pure_crystal": 13}, "4 THz": {"by_the_defects": 98, "by_their_mass_alone": 59, "by_their_bonds_alone": 98, "in_the_pure_crystal": 33}, "6 THz": {"by_the_defects": 84, "by_their_mass_alone": 32, "by_their_bonds_alone": 82, "in_the_pure_crystal": 29}}}, "lowest_resonance": {"frequency_THz": 1.1}, "the_guest's_neighbours": [{"to": "2 N", "distance_Å": 2.14, "stretching_constant_eV_per_Å2": 6.4}, {"to": "2 N"}], "Ga's_neighbours_in_the_pure_crystal": [{"to": "4 N", "distance_Å": 1.95, "stretching_constant_eV_per_Å2": 7.9}], "principal_stiffnesses_against_moving_that_atom_alone_eV_per_Å2": {"Au": [3.2, 3.8, 11.3], "Ga in the pure crystal": [17.7, 18.4, 18.4]}}}, "structure": {"host": {"cell_in_Å": {"r²SCAN": {"a": 3.189, "c": 5.193}, "HSE06": {"a": 3.184, "c": 5.18}, "PBEsol": {"a": 3.181, "c": 5.182}}, "sites_in_r²SCAN": [["Ga", "2b", 0.3333, 0.6667, 0.0], ["N", "2b", 0.3333, 0.6667, 0.3768]], "starting_structure": "a calculated one from the Materials Project"}, "the_guest's_place_in_r²SCAN_as_fractions_of_the_cell": [0.39, 0.611, 0.048], "nearby_atoms_in_r²SCAN_in_Å_from_the_guest_with_x_along_a_and_y_in_the_plane_of_a_and_b": [["Au", 0.0, 0.0, 0.0], ["N", -0.32, 0.19, 2.12], ["N", 1.61, -0.93, -1.08], ["N", -0.27, 2.19, -0.97], ["N", -2.03, -0.86, -0.97], ["Ga", 1.31, -0.76, 2.34], ["Ga", 1.33, -2.6, -0.26], ["Ga", 2.92, 0.15, -0.26], ["Ga", -0.28, 2.04, 2.39], ["Ga", -1.91, -0.78, 2.39], ["Ga", 1.3, 2.89, -0.26], ["Ga", -1.86, -2.58, -0.26], ["Ga", 1.34, -0.78, -2.91], ["N", 2.93, 0.15, 1.72], ["N", 1.34, -2.62, 1.72], ["Ga", -1.84, 2.9, -0.26], ["Ga", -3.44, 0.15, -0.26], ["Ga", -0.27, 1.99, -2.83], ["Ga", -1.86, -0.77, -2.83]]}, "notes": {"on all the methods": ["These values are for this defect alone, spread at random, with no clusters or precipitates. The higher concentrations may be far more than the crystal can dissolve.", "A charged defect comes with free carriers or with other defects that balance its charge, and their own scattering is left out, as is any heat that carriers conduct. For a shallow dopant, the free carriers can scatter more than the dopant does.", "The charge's pull on the ions is included only within the supercell. In 16 tests in r²SCAN, carrying it on to 11 Å by Coulomb's law typically raised the added resistivity by about 10% (from −4 to +21%), so it's probably a little low here, unless other charges screen that pull. The rates at the lowest frequencies typically rose by half, and at most nearly threefold, while some others fell. In 56 more tests it moved the lowest resonance by over 10% in about a tenth, and at most by a factor of two.", "Spin–orbit coupling is left out.", "In r²SCAN, the added resistivity at 1e20 per cm³ changes by 1.7% without the finest mesh of wavevectors, by relaxation times, and by 1.2% if the second neighbours' own force constants come from the strain alone.", "In the small supercell, one k-point leaves a force of up to 0.11 eV/Å in r²SCAN on the structure that was relaxed with several. So the defect feels its periodic images strongly there, and the other methods' differences from r²SCAN are less sure.", "The pure crystal's own force constants and scattering rates were calculated once beforehand, in 599 core-hours, which the runs below leave out.", "VASP prints its BRMIX warning once in a charged cell's first, rough run, since that starts from neutral atoms' density. That one is harmless."], "on r²SCAN": ["Left free, it lost some of the symmetry of r²SCAN's structure in the small supercell, but gained under 1 meV by that. The single k-point lacks that symmetry too and is the likely cause, so it was relaxed again with the symmetry held, and that is the structure used."], "on PBEsol": ["The guest is held so loosely that it would move by 0.16 Å (root mean square) along its softest direction at 300 K, against 0.06 Å in the pure crystal. Harmonic force constants describe that poorly, so these values are rough."]}, "run_times": ["r²SCAN relaxation in VASP, 7 runs (72 to 192 atoms): 213 to 3,007 s each on 32 vCPUs (AMD EPYC, Intel Xeon).", "r²SCAN relaxation in VASP, 2 runs (72 atoms): 156 to 174 s each on 16 vCPUs (AMD EPYC, Intel Xeon).", "r²SCAN force constants in VASP, 3 runs (72 atoms): 1,958 to 3,013 s each on 16 vCPUs (AMD EPYC, Intel Xeon).", "the change in the force constants, and the supercell's stability, 4 runs: 1 to 2 s each on 4 vCPUs (AMD EPYC).", "r²SCAN force constants in VASP, 8 runs (192 atoms): 2,277 to 5,328 s each on 32 vCPUs (AMD EPYC, Intel Xeon).", "the T-matrix, and the Boltzmann equation in phono3py, 2 runs: 196 to 321 s each on 16 vCPUs (AMD EPYC, Intel Xeon).", "the scattering's phase shifts, for any resonances, 2 runs: 65 to 66 s each on 16 vCPUs (AMD EPYC).", "HSE06 relaxation in VASP, 3 runs (72 atoms): 397 to 1,753 s each on 32 vCPUs (Intel Xeon).", "HSE06 force constants in VASP, 6 runs (72 atoms): 1,223 to 2,032 s each on 32 vCPUs (AMD EPYC, Intel Xeon).", "the T-matrix, and the Boltzmann equation in phono3py, with no result: 20 s on 16 vCPUs (Intel Xeon).", "PBEsol relaxation in VASP (72 atoms): 460 s on 16 vCPUs (Intel Xeon).", "PBEsol force constants in VASP (72 atoms): 2,510 s on 16 vCPUs (Intel Xeon)."]}